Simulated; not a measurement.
{"formula": "Fr3ZnF6", "space_group": "Fm-3m", "property": "optical response and colour of a metal", "method": {"name": "r²SCAN", "program": "dft", "known_error": "In our tests on 21 metals, its reflectance near 633 nm missed the measured one by 4 percentage points in the median, but by 19 to 28 in copper, TiN and AuAl₂, and in an earlier test by 38 in VN."}, "notes": ["The spectrum is that of independent particles, without local fields or spin–orbit coupling. The free electrons' damping isn't calculated, but taken as 0.1 eV. The transitions between bands are smeared by 0.1 eV, and their lifetimes, which would smooth peaks and dips, are left out.", "A reflectance is a flat surface's at normal incidence, and the colour is that of its mirror reflection in daylight. They and ε are means over polarisations. The film is free-standing and has that mean ε, and the sunlight is AM1.5G. The sphere is far smaller than the wavelength, and a value for a range is a mean over photon energy. The dip is the lowest clear local minimum from 390 to 750 nm, and its place is only rough.", "These are the figures of the magnetic order that is given, and can change much with that order. The plasma energy and colour can be far off if the moments are false.", "The lowest plasmon is taken as the first energy at which ε₁ rises through zero with an ε₂ under 2, or under 5 if that zero is sharp. The strongest peak of energy loss can lie far higher.", "The remaining notes are on the crystal's structure and ground state.", "Nearly all the compounds of Fr from which the hull is built are copies of like elements' compounds, so a missing competing phase is likelier than usual.", "Without a U, r²SCAN can turn an insulating oxide or halide with moments into a metal.", "r²SCAN can give a metal moments that are too large, or that the real one lacks, and can choose the wrong order."], "caution": "The crystal's structure or ground state is in some doubt; see the notes after the results.", "structure": {"cell": {"a": 9.532}, "sites": [["Fr", "4a", 0, 0, 0], ["Fr", "8c", 0.25, 0.25, 0.25], ["Zn", "4b", 0.5, 0.5, 0.5], ["F", "24e", 0.2952, 0, 0]], "relaxed_in": "r²SCAN", "starting_structure": "a guess, made by putting other elements into another crystal's structure, with its cell estimated from like compounds, by learned potentials and a fit to DFT's volumes"}, "values": {"unscreened_plasma_energy_of_free_electrons_eV": 1.49, "lowest_plasmon_eV": 0.96, "interband_onset_eV": null, "width_of_clear_window_above_plasmon_eV": 0.11, "reflectance_percent": {"450 nm": 4, "550 nm": 5, "633 nm": 2, "650 nm": 2}, "permittivity_at_633_nm": {"ε1": 1.8, "ε2": 0.08}, "dip_in_reflectance": {"wavelength_nm": 750, "reflectance_percent": 0}, "interband_ε2": {"0.5 eV": 0.16, "0.75 eV": 0.0, "1 eV": 0.59, "1.25 eV": 1.1, "1.5 eV": 0.44, "2 eV": 0.04, "3 eV": 0.68, "5 eV": 0.01}, "colour_CIELAB": {"L*": 25, "a*": -13, "b*": 0, "C*": 13}, "sunlight_absorbed_by_an_opaque_piece_percent": 86, "daylight_through_a_10_nm_film_percent": 94, "absorption_of_a_small_sphere_in_water_um2_per_um3": {"400 to 700 nm": 5.7, "700 to 1350 nm": 5.9}, "mean_interband_ε2_from_800_to_2500_nm": 0.5}, "ground_state": {"method": "r²SCAN", "program": "dft", "energy_above_hull_meV_per_atom": 0, "magnetic_order": "ferromagnetic", "kind_of_order_is_decided_in_this_method": false}, "notes_on_the_results": {"notes": ["With the transitions between bands, the lowest plasmon lies at 0.96 eV, where the mean ε₁ rises through zero and ε₂, with the free electrons' part, is 0.56.", "Up to 8 eV, the mean ε₂ of the transitions between bands has local peaks of 1.2 at 1.2 eV and 1.1 at 2.6 eV. It is already over 1 at 0.3 eV, the lowest energy that is looked at, so no onset is given. But it falls under 1 higher up. Counting only energies below 5 eV, it stays there longest from 2.70 eV, and that stretch ends at 8.68 eV. It stays under 1 from the plasmon up to 1.07 eV, which is a clear window of 0.11 eV.", "Between 0.5 and 5 eV, a small sphere of it in water absorbs with its most prominent peak at 0.71 eV, where its cross-section for each volume is 125 μm² per μm³ and ε is −3.6 + 0.61i. The sphere's plasmon needs ε₁ near −3.5 and a small ε₂.", "The remaining notes are on the crystal's structure and ground state.", "The crystal's relaxation began in space group C2/m with 10 atoms in the primitive cell, and ended within 0.03 Å of the higher symmetry of space group Fm-3m.", "The magnetic order is undecided, since the lowest states are too close to rank with confidence."]}, "run_times": {"this_property": ["r²SCAN single point with independent-particle optics (10 atoms, 432 k-points, 62 empty bands, k·p interpolation between the k-points, spin-polarised): 1.8 h on 16 vCPUs (Intel Xeon)."]}}